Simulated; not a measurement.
{"formula": "Li4MnTiW2O12", "space_group": "P1", "property": "refractive index and optical absorption", "method": {"name": "r²SCAN+U by independent particles, moved to HSE06's gap, without excitons, local fields, phonons or spin–orbit coupling", "program": "dft", "known_error": "We have no test on magnets, and in our tests on 54 other crystals with direct gaps over 1.2 eV, it missed the refractive index measured below the gap by 3% on average."}, "notes": ["In a magnet one shift for all transitions is crude, and those within an ion's own shell, which colour many such crystals, are missing. If p, d or f levels of W form a band edge, spin–orbit coupling mixes them, which can brighten a weak or forbidden transition, though not one that parity forbids, and can shrink the spread between polarisations.", "The onsets share the error of HSE06's gap. In our tests on 44 magnetic insulators of 3d metals, HSE06 missed the measured gap, mostly an edge of absorption, by 0.7 eV on average, and was usually too wide.", "The remaining notes are on the crystal's structure and ground state.", "In our tests on oxides, the gap in r²SCAN with a U missed measured ones by 0.5 eV on average, and was about as often too wide as too narrow.", "r²SCAN+U can choose the wrong magnetic order, or give one to a crystal that really has none."], "structure": {"cell": {"a": 5.016, "b": 5.314, "c": 7.309, "alpha": 85.46, "beta": 90, "gamma": 90}, "sites": [["Li", "1a", 0, 0, 0], ["Li", "1a", 0.0005, 0.0095, 0.5147], ["Li", "1a", 0.5011, 0.5083, 0.0056], ["Li", "1a", 0.5011, 0.4896, 0.5072], ["Mn", "1a", 0.5029, 0.0739, 0.7921], ["Ti", "1a", 0.9982, 0.5582, 0.286], ["W", "1a", 0.5006, 0.0643, 0.2926], ["W", "1a", 1.001, 0.575, 0.7886], ["O", "1a", 0.1204, 0.5977, 0.0467], ["O", "1a", 0.194, 0.8996, 0.7447], ["O", "1a", 0.1949, 0.2773, 0.3663], ["O", "1a", 0.3117, 0.7822, 0.3682], ["O", "1a", 0.3113, 0.3974, 0.745], ["O", "1a", 0.3825, 0.0929, 0.0508], ["O", "1a", 0.6211, 0.1016, 0.5519], ["O", "1a", 0.6759, 0.4048, 0.2465], ["O", "1a", 0.7006, 0.7893, 0.865], ["O", "1a", 0.8033, 0.2873, 0.8631], ["O", "1a", 0.8176, 0.9127, 0.2452], ["O", "1a", 0.8778, 0.6041, 0.5525]], "relaxed_in": "r²SCAN+U (U = 1.7 eV on Mn, 1.4 eV on Ti and 3 eV on W)", "starting_structure": "a calculated one from the Materials Project"}, "values": {"refractive_index_at_long_wavelengths": 2.34, "electronic_permittivity": 5.49, "refractive_index_at_589_nm": 2.47, "birefringence_at_long_wavelengths": 0.009, "birefringence_at_589_nm": 0.009, "abbe_number": 13, "onset_of_direct_absorption_at_1_per_μm_eV": 3.11, "onset_above_band_gap_eV": 0.14, "onset_of_direct_absorption_at_10_per_μm_eV": 3.54, "direct_absorption_at_589_nm_per_μm": 0, "efficiency_of_an_ideal_solar_cell_0.5_μm_thick_by_direct_absorption_percent": 3.3}, "ground_state": {"method": "r²SCAN+U", "program": "dft", "energy_above_hull_meV_per_atom": 36, "magnetic_order": "antiferromagnetic"}, "notes_on_the_results": {"notes": ["Every transition is moved up by 1.04 eV, which makes the least direct gap 3.08 eV, as in HSE06. The band gap in HSE06 is 2.97 eV, and without phonons nothing is absorbed between the two. The calculated cell, of 40 atoms, is nearly 4 copies of a smaller one, whose bands it folds together, so the least direct gap here may be an indirect gap of that smaller cell.", "The transition across r²SCAN+U's least direct gap is weak: its Kane energy 2|p|²/m is 0.21 eV, as a mean over polarisations. The first transition at that point whose mean Kane energy is 1 eV or more lies 1.63 eV higher.", "Some polarisation reaches 1 per μm at 3.08 eV, and at 3.17 eV all of them do, a spread of 0.09 eV. The first polarisation lies at 29° from a and the last at 11° from c, 90° apart.", "Up to 10 eV, the mean ε₂, smoothed by 0.1 eV, has a peak of 8.4 at 5.9 eV.", "Sunlight (AM1.5G) offers 2.0 mA/cm² above the band gap of 2.97 eV, of which a film 500 nm thick on a mirror, with no reflection at its front, absorbs 1.3 by direct transitions. With only the radiative loss of a perfect absorber with that gap, a film's efficiency would be 3.3%."]}, "run_times": {"this_property": ["HSE06 single point with band energies (40 atoms, 16 k-points, bands at 2 k-points, spin-polarised): 3.2 min on 16 vCPUs (Intel Xeon).", "r²SCAN+U single point with independent-particle optics (40 atoms, 96 k-points, 24-point k-mesh for the optics, 275 bands, k·p interpolation between the k-points, spin-polarised): 4.9 min on 16 vCPUs (Intel Xeon).", "r²SCAN+U single point with independent-particle optics (40 atoms, 96 k-points, 1 k-point for the optics, 92 empty bands, spin-polarised): 2.6 min on 16 vCPUs (Intel Xeon).", "Together these used 2.8 vCPU-hours."]}}